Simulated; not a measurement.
{"formula": "CsPaCl6", "space_group": "F-43m", "property": "relaxed structure and formation energy", "method": {"name": "r²SCAN+rVV10", "program": "dft", "known_error": "On compounds of Pa to Cm in our tests, with or without rVV10, it missed over 50 measured formation enthalpies by 0.07 to 0.08 eV per atom and 147 volumes by 2.2% on average. Its competing phases and elements may have used any of our builds. Put on one zero, their energies agreed within 0.13 meV per atom in nine of ten, but about one magnetic run in fifty ended in another state."}, "notes": ["A learned potential took the relaxation's first steps, and DFT finished it. No distortion of lower symmetry was looked for, except any that an order of spins or orbitals brings, so the crystal may be unstable against one.", "The values with spin–orbit coupling rest on a further run, with no atom moved. All the others leave it out. With Pa to Cm we haven't tested the coupling's effect on the formation energy against measurement, and it can differ much between functionals and between programs.", "The hull is built from a list of measured and predicted phases of these elements, in the same method. Most of those were relaxed by a learned potential and then loosely by DFT, which in a few left the potential's cell as it was.", "In our tests the cohesive energies of Th to Cm missed by up to 1 eV per atom.", "The formation energy is relative to bcc Cs, tetragonal Pa and Cl₂ molecules.", "Few compounds of Pa have been made, so a missing competing phase is likelier than usual.", "Protactinium has no stable isotope, so this crystal is radioactive.", "Where empty 5f levels set the gap, that in r²SCAN+rVV10 can be far narrower than a hybrid functional's, and we haven't tested it against measurement.", "With spin–orbit coupling a gap in r²SCAN+rVV10 is usually too narrow, so it needn't be nearer the real one than the gap without."], "structure": {"cell": {"a": 10.413}, "sites": [["Cs", "4a", 0, 0, 0], ["Pa", "4c", 0.25, 0.25, 0.25], ["Cl", "24g", 0.005, 0.25, 0.25]], "relaxed_in": "r²SCAN+rVV10", "before_relaxation": {"source": "a calculated one, made by putting other elements into a structure from the Materials Project or the Crystallography Open Database and relaxing it with the learned potential PET-OMat", "space_group": "F-43m", "cell": {"a": 10.972}, "sites": [["Cs", "4a", 0, 0, 0], ["Pa", "4c", 0.25, 0.25, 0.25], ["Cl", "24g", 0.0167, 0.25, 0.25]]}}, "values": {"formation_energy_eV_per_atom": -2.284, "energy_above_hull_meV_per_atom": 36, "cohesive_energy_eV_per_atom": 4.22, "band_gap_eV": 2.96, "gap_is_direct": true, "least_direct_gap_eV": 2.96, "density_g_per_cm3": 3.39, "volume_Å3_per_atom": 35.28, "magnetic_order": "none", "formation_energy_with_spin_orbit_eV_per_atom": -2.295, "band_gap_with_spin_orbit_eV": 2.81, "least_direct_gap_with_spin_orbit_eV": 2.81, "dimensions_of_bonding": 3, "is_polar": false, "nearest_neighbours_Å": {"Pa–Cl": 2.55, "Cs–Cl": 3.68}, "neighbours": {"Cs": "12 Cl at 3.68 Å [CsCl₁₂ cuboctahedron]", "Pa": "6 Cl at 2.55 Å [PaCl₆ octahedron]", "Cl": "1 Pa at 2.55 Å and 2 Cs at 3.68 Å"}, "lowest_mixture_of_other_formulas": [{"formula": "PaCl5", "space_group": "C2/c", "share_of_atoms": 0.75, "formation_energy_eV_per_atom": -2.158, "structure_is_from": "the Materials Project"}, {"formula": "CsCl", "space_group": "Pm-3m", "share_of_atoms": 0.25, "formation_energy_eV_per_atom": -2.341, "structure_is_from": "the Materials Project"}], "energy_above_that_mixture_meV_per_atom": -80}, "notes_on_the_results": {"notes": ["The crystal lies 36 meV per atom above another structure of this formula, one built by analogy with a form of CsTaCl₆, in space group C2/c. That structure has a formation energy of −2.320 eV per atom and 30.9 Å³ per atom, and is listed with 16 atoms in its primitive cell. On its own mesh of k-points, that structure's gap is 3.0 eV in r²SCAN+rVV10.", "No moments survive from a start with parallel spins.", "The band gap is direct, at Γ."]}, "run_times": {"relaxation_and_ground_state": ["r²SCAN+rVV10 single point, 2 runs (8 atoms, 3×3×3 k-mesh): 13 s and 16 s (spin-polarised) on 4 vCPUs (Intel Xeon).", "r²SCAN+rVV10 relaxation, 2 runs (8 atoms): 14 s (5×5×5 k-mesh, 2 steps) and 15 s (3×3×3 k-mesh, 6 steps) on 4 vCPUs (Intel Xeon).", "r²SCAN+rVV10 single point with band energies, 2 runs (8 atoms, 3×3×3 k-mesh): 8 s (bands at 2 k-points) and 13 s (bands at 20 k-points) on 4 vCPUs (Intel Xeon).", "r²SCAN+rVV10+SOC single point with band energies (8 atoms, 3×3×3 k-mesh, bands at 7 k-points): 19 s on 4 vCPUs (Intel Xeon).", "r²SCAN+rVV10+SOC single point with band energies (8 atoms, 3×3×3 k-mesh, with a search for the band edges over many further k-points): 7 s on 16 vCPUs (AMD EPYC).", "Together these used 8.4 vCPU-minutes."]}}